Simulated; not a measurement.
{"formula": "Na5TcO4F2", "space_group": "Amm2", "property": "refractive index and optical absorption", "method": {"name": "r²SCAN by independent particles, moved to HSE06's gap, without excitons, local fields, phonons or spin–orbit coupling", "program": "dft", "known_error": "We have no test on magnets, and in our tests on 54 other crystals with direct gaps over 1.2 eV, it missed the refractive index measured below the gap by 3% on average."}, "notes": ["In a magnet one shift for all transitions is crude, and those within an ion's own shell, which colour many such crystals, are missing.", "The onsets share the error of HSE06's gap. In our one test on a magnet of a 4d or 5d metal HSE06's gap was about 2 eV wider than the measured one, and in 44 magnetic insulators of 3d metals it missed by 0.7 eV on average.", "The remaining notes are on the crystal's structure and ground state.", "r²SCAN can choose the wrong magnetic order, or give one to a crystal that really has none."], "caution": "Some of these results are doubtful; see the notes after them.", "values": {"refractive_index_at_long_wavelengths": 1.65, "electronic_permittivity": 2.73, "refractive_index_at_589_nm": 1.7, "refractive_index_at_589_nm_by_polarisation": {"along a": 1.66, "along b": 1.69, "along c": 1.74}, "birefringence_at_long_wavelengths": 0.056, "birefringence_at_589_nm": 0.081, "abbe_number": 15, "onset_of_direct_absorption_at_1_per_μm_eV": 2.96, "onset_above_band_gap_eV": 0.03, "onset_of_direct_absorption_at_10_per_μm_eV": 3.19, "direct_absorption_at_589_nm_per_μm": 0, "efficiency_of_an_ideal_solar_cell_0.5_μm_thick_by_direct_absorption_percent": 5.0}, "structure": {"cell": {"a": 6.623, "b": 9.226, "c": 5.535}, "sites": [["Na", "2a", 0, 0, 0], ["Na", "8f", 0.2499, 0.1884, 0.4956], ["Tc", "2b", 0.5, 0, 0.0128], ["O", "4c", 0.2819, 0, 0.2173], ["O", "4e", 0.5, 0.16, 0.8168], ["F", "4d", 0, 0.1931, 0.7693]], "relaxed_in": "r²SCAN", "starting_structure": "a calculated one from the Alexandria database"}, "ground_state": {"method": "r²SCAN", "program": "dft", "energy_above_hull_meV_per_atom": 63, "magnetic_order": "antiferromagnetic"}, "notes_on_the_results": {"notes": ["Every transition is moved up by 1.29 eV, which makes the least direct gap 2.93 eV, as in HSE06. That is also its band gap, to within 0.02 eV.", "The transition across r²SCAN's least direct gap is weak: its Kane energy 2|p|²/m is 0.03 eV, as a mean over polarisations (0.00 along a, 0.00 along b and 0.10 along c). No transition at that point up to 3.0 eV higher has a mean Kane energy of 1 eV.", "Some polarisation reaches 1 per μm at 2.93 eV, and at 3.19 eV all of them do, a spread of 0.25 eV. By axis, it is first reached at 3.19 eV along a, 3.14 eV along b and 2.93 eV along c.", "Up to 10 eV, the mean ε₂, smoothed by 0.1 eV, has 5 peaks, of which the lowest in energy and the most prominent are 0.73 at 3.2 eV, 3.1 at 6.3 eV, 3.2 at 7.2 eV and 3.4 at 8.5 eV.", "Sunlight (AM1.5G) offers 2.3 mA/cm² above the band gap of 2.92 eV, of which a film 500 nm thick on a mirror, with no reflection at its front, absorbs 2.1. With only the radiative loss of a perfect absorber with that gap, a film's efficiency would be 5.0%.", "The order of its spins splits polarisations that the given structure makes alike, so the spread of the onsets is unsure, and the birefringence may owe something to that order.", "The remaining notes are on the crystal's structure and ground state.", "Without a U, the gap in r²SCAN of a compound with moments on an open d shell can be several times too narrow."]}, "run_times": {"this_property": ["HSE06 single point with band energies (24 atoms, 24 k-points, bands at 5 k-points, spin-polarised): 83 s on 16 vCPUs (Intel Xeon).", "r²SCAN single point with independent-particle optics (24 atoms, 128 k-points, 32-point k-mesh for the optics, 181 bands, k·p interpolation between the k-points, spin-polarised): 2.4 min on 16 vCPUs (Intel Xeon).", "r²SCAN single point with independent-particle optics (24 atoms, 128 k-points, 1 k-point for the optics, 45 empty bands, spin-polarised): 2.0 min on 16 vCPUs (Intel Xeon).", "Together these used 93 vCPU-minutes."]}}